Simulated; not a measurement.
{"formula": "TiTa4Nb", "space_group": "P-3m1", "property": "optical response and colour of a metal", "method": {"name": "r²SCAN", "program": "dft", "known_error": "In our tests on 21 metals, its reflectance near 633 nm missed the measured one by 4 percentage points in the median, but by 19 to 28 in copper, TiN and AuAl₂, and in an earlier test by 38 in VN."}, "notes": ["The spectrum is that of independent particles, without local fields or spin–orbit coupling. The free electrons' damping isn't calculated, but taken as 0.1 eV. The transitions between bands are smeared by 0.1 eV, and their lifetimes, which would smooth peaks and dips, are left out.", "A reflectance is a flat surface's at normal incidence, and the colour is that of its mirror reflection in daylight. They and ε are means over polarisations. The film is free-standing and has that mean ε, and the sunlight is AM1.5G. The sphere is far smaller than the wavelength, and a value for a range is a mean over photon energy. The dip is the lowest clear local minimum from 390 to 750 nm, and its place is only rough.", "These are the figures of the magnetic order that is given, and can change much with that order. The plasma energy and colour can be far off if the moments are false.", "The lowest plasmon is taken as the first energy at which ε₁ rises through zero with an ε₂ under 2, or under 5 if that zero is sharp. The strongest peak of energy loss can lie far higher. Over 8 eV ε₁ often grazes zero, so the plasmon can be many eV wide, and another zero could have counted. Its energy hasn't been tested against measurement."], "caution": "The crystal's structure or ground state is in some doubt; see the notes after the results.", "structure": {"cell": {"a": 4.646, "c": 5.739}, "sites": [["Ti", "1a", 0, 0, 0], ["Ta", "2d", "1/3", "2/3", 0.158], ["Ta", "2d", "1/3", "2/3", 0.6661], ["Nb", "1b", 0, 0, 0.5]], "relaxed_in": "r²SCAN", "starting_structure": "a calculated one from the Alexandria database"}, "values": {"unscreened_plasma_energy_of_free_electrons_eV": 5.92, "least_unscreened_plasma_energy_over_polarisations_eV": 5.82, "polarisation_of_plasmon_and_onset": "none, as they are those of the mean ε", "lowest_plasmon_eV": 13.88, "interband_onset_eV": null, "reflectance_percent": {"450 nm": 44, "550 nm": 39, "633 nm": 57, "650 nm": 62}, "permittivity_at_633_nm": {"ε1": -5.3, "ε2": 8.0}, "dip_in_reflectance": {"wavelength_nm": 540, "reflectance_percent": 38}, "interband_ε2": {"0.5 eV": 129, "0.75 eV": 47, "1 eV": 25, "1.25 eV": 15, "1.5 eV": 11, "2 eV": 7.6, "3 eV": 16, "5 eV": 20}, "plasmonic_quality_−ε1/ε2_at_633_nm": 0.67, "colour_CIELAB": {"L*": 71, "a*": 12, "b*": -2, "C*": 12}, "sunlight_absorbed_by_an_opaque_piece_percent": 32, "daylight_through_a_10_nm_film_percent": 42, "width_of_hyperbolic_range_eV": 0.0, "absorption_of_a_small_sphere_in_water_um2_per_um3": {"400 to 700 nm": 18, "700 to 1350 nm": 3.4}, "mean_interband_ε2_from_800_to_2500_nm": 35}, "ground_state": {"method": "r²SCAN", "program": "dft", "energy_above_hull_meV_per_atom": 40, "magnetic_order": "ferromagnetic", "kind_of_order_is_decided_in_this_method": false}, "notes_on_the_results": {"notes": ["The free electrons' plasma energy is 5.92 eV (5.8 across c and 6.1 along c). The mean ε₁ first rises through zero at 2.17 eV, but with an ε₂ of 8.9 that is too damped to count as a plasmon. The lowest zero that is sharp, or has little loss, is the plasmon at 13.88 eV.", "Up to 8 eV, the mean ε₂ of the transitions between bands has a local peak of 20 at 5.1 eV. It is already over 1 at 0.3 eV, the lowest energy that is looked at, so no onset is given. A clear window, in which it stays under 1 just above the plasmon, is looked for only where the plasmon lies under 5 eV.", "At 633 nm, depending on the polarisation, it reflects 55% across c and 60% along c, a contrast of 4 points by the unrounded values.", "Between 0.5 and 5 eV, a small sphere of it in water absorbs with its most prominent peak at 2.03 eV, where its cross-section for each volume is 27 μm² per μm³ and ε is −4.1 + 8.0i for the polarisation that absorbs most. The sphere's plasmon needs ε₁ near −3.5 and a small ε₂.", "The remaining notes are on the crystal's structure and ground state.", "The magnetic order is undecided, since the lowest states are too close to rank with confidence. DFT often gives a metal weak moments that the real one lacks, so this one's may not be real."]}, "run_times": {"this_property": ["r²SCAN single point with independent-particle optics (6 atoms, 1,080 k-points, 105 bands, k·p interpolation between the k-points, spin-polarised): 2.8 min on 4 vCPUs (AMD EPYC)."]}}